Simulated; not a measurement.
{"formula": "Ag3SbS3", "space_group": "P2_1/c", "property": "refractive index and optical absorption", "method": {"name": "r²SCAN by independent particles, moved to HSE06's gap, without excitons, local fields, phonons or spin–orbit coupling", "program": "dft", "known_error": "In our tests on 54 crystals with direct gaps over 1.2 eV, it missed the refractive index measured below the gap by 3% on average, while Abbe numbers were about a quarter too high, and absorption near the edge was often only half the measured."}, "notes": ["If p, d or f levels of Sb form a band edge, spin–orbit coupling mixes them, which can brighten a weak or forbidden transition, though not one that parity forbids.", "The onsets share the error of HSE06's gap. In our tests on 80 compounds of Cu or Ag, HSE06 missed the measured gap by 0.35 eV on average, and was usually too narrow.", "Coordinates of k are in the reciprocal axes of the conventional cell.", "The remaining notes are on the crystal's structure and ground state.", "r²SCAN puts Cu's and Ag's filled d levels too high, so such a compound's gap is typically 0.6 to 1.1 eV too narrow, and can close."], "structure": {"cell": {"a": 6.91, "b": 16.024, "c": 6.275, "beta": 116.4}, "sites": [["Ag", "4e", 0.0161, 0.2428, 0.3038], ["Ag", "4e", 0.0959, 0.5999, 0.5344], ["Ag", "4e", 0.424, 0.1888, 0.202], ["Sb", "4e", 0.3018, 0.0527, 0.6727], ["S", "4e", 0.0367, 0.6359, 0.9487], ["S", "4e", 0.2752, 0.0556, 0.2651], ["S", "4e", 0.4517, 0.6689, 0.6355]], "relaxed_in": "r²SCAN", "starting_structure": "a measured one from the Crystallography Open Database"}, "values": {"refractive_index_at_long_wavelengths": 2.83, "electronic_permittivity": 7.99, "refractive_index_at_589_nm": 3.19, "refractive_index_at_589_nm_by_polarisation": {"at 9° from c": 3.16, "nearly perpendicular to the bc plane": 3.19, "along b": 3.22}, "birefringence_at_long_wavelengths": 0.045, "birefringence_at_589_nm": 0.057, "abbe_number": null, "onset_of_direct_absorption_at_1_per_μm_eV": 2.48, "onset_above_band_gap_eV": 0.18, "onset_of_direct_absorption_at_10_per_μm_eV": 2.7, "direct_absorption_at_589_nm_per_μm": 0, "efficiency_of_an_ideal_solar_cell_0.5_μm_thick_by_direct_absorption_percent": 12.5}, "measured": ["Measured on Ag3SbS3 (pyrargyrite, R3c): refractive index 3.1 (at 589 nm).", "Measured on Ag3SbS3 (pyrargyrite): refractive index 3.084 (in the basal plane, red light).", "Measured on Ag3SbS3 (R3c): refractive index 3.084 (at 671 nm, in the basal plane, lithium light).", "Measured on Ag3SbS3 (pyrargyrite, R3c): size of the birefringence 0.2 (single crystal, at 589 nm)."], "ground_state": {"method": "r²SCAN", "program": "dft", "energy_above_hull_meV_per_atom": 0, "magnetic_order": "none"}, "notes_on_the_results": {"notes": ["Every transition is moved up by 0.54 eV, which makes the least direct gap 2.34 eV, as in HSE06. The band gap in HSE06 is 2.29 eV, and without phonons nothing is absorbed between the two.", "The transition across r²SCAN's least direct gap, at a point near k = (0.36, 0, 0.29), is weak: its Kane energy 2|p|²/m is 0.20 eV, as a mean over polarisations. The first transition at that point whose mean Kane energy is 1 eV or more lies 0.40 eV higher.", "The polarisations' onsets lie close together: their spread, from where one reaches 1 per μm to where all do, is 0.06 eV.", "Up to 9 eV, the mean ε₂, smoothed, has a peak of 10 at 3.6 eV.", "The mean index rises by 0.5429 from 656 to 486 nm, for an Abbe number of 4.0, which doesn't count, since the crystal absorbs at or near those wavelengths.", "Sunlight (AM1.5G) offers 9.1 mA/cm² above the band gap of 2.29 eV, of which a film 500 nm thick on a mirror, with no reflection at its front, absorbs 6.8 by direct transitions. With only the radiative loss of a perfect absorber with that gap, a film's efficiency would be 12.5%."]}, "run_times": {"this_property": ["HSE06 single point with band energies (28 atoms, 20 k-points, bands at 11 k-points): 94 s on 32 vCPUs (AMD EPYC).", "r²SCAN single point with independent-particle optics, 2 runs (28 atoms, 30 k-points): 33 s (1 k-point for the optics, 47 empty bands) and 12 min (116 empty bands) on 16 vCPUs (AMD EPYC).", "Together these used 4.1 vCPU-hours."]}}